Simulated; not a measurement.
{"material": "amorphous Sc₂O₃ on GaP", "family": "amorphous insulators on silicon, germanium and other cubic channels", "design": {"channel": "GaP", "host": "Sc", "guest": null, "share": 0.2, "nitrogen": 0}, "what": "one periodic stack of amorphous Sc₂O₃ and GaP(001), with two interfaces", "formula": "Ga48Sc50O87P40", "method": "A stack is periodic, with two abrupt interfaces on GaP(001), and has no native oxide, interlayer, hydrogen or fixed charge. Both of the channel's faces end in Ga. The insulator has just enough extra anions to take the electrons of the faces' cut bonds. The insulator was melted and quenched between the faces by the learned potential PET-MAD, with every mass set to 25 u, under restraints that keep the channel whole, its back bonds free of anions, the anions apart and the film unpolarised. Then r²SCAN relaxed it for up to about eight steps at one k-point, with the channel's inner planes held, and lined up the two sides by the potentials at their atoms. The insulator's edges are medians over 6 cells of the glass alone, which PET-MAD quenched and r²SCAN relaxed. They are from PBE0 with 1/ε∞ of exact exchange, in one snapshot of PET-MAD's zero-point and 300 K vibrations. The channel's edges are HSE06's at r²SCAN's lattice, with the valence edge raised as spin–orbit coupling raises r²SCAN's. The code is our DFT code, but for the channel's lattice and spin–orbit shift and the glass's ε∞, which are VASP's.", "check_against_measurements": {"summary": "This method failed its check, against internal photoemission from one group on 12 channels and photoemission from seven groups on silicon. Between channels, a change in the insulator's conduction edge over the channel's valence edge was 0.68 eV off (root mean square), where 0.5 was allowed and predicting no change gives 0.70. A change of insulator was 0.69 eV off for electrons, against 0.64, and 0.87 for holes, against 0.92. Without silica, both were about twice as far off as predicting no change. Against internal photoemission, the conduction edges of insulators other than silica lay 0.5 eV too low on silicon, on average, and 0.5 eV too high on germanium. Barriers for holes were 0.7 eV too high on average, and Al₂O₃'s and HfO₂'s on silicon 0.9 to 2.3 eV too high. Nine of the alloy channels weren't compared, SiGe among them. The channel's gap, which the barrier for electrons subtracts, is unchecked, as are the density, the permittivity and the bonds.", "properties": {}}, "caveats": ["The potential feels no long-range field, and it sets where the ions near the interface end up, and so the interface's dipole. Melting eight pairs again in r²SCAN moved their mean barriers by up to 0.7 eV, and the standard errors leave that out.", "A stack has a gap if r²SCAN gives it over 0.3 eV at its one k-point. The others are averaged in, and the mean is unsound if they are the majority.", "By our own rule, a cell is partly crystallised if its cations' strongest Bragg peak is over half a perfect crystal's. Glassy ones have 0.15 to 0.4 of it, and some lie between.", "The hybrid's gaps of these glasses can miss those of real films by about 2 eV either way. Silica's is 9.9 eV against a measured 8.9 (Afanas'ev and Stesmans, 2000)."], "this_stack": {"electron_barrier_ev": 1.729, "hole_barrier_ev": 1.811, "r2scan_gap_at_one_k_point_ev": 2.126}, "mean_of_all_stacks": {"electron_barrier_ev": 1.302, "hole_barrier_ev": 2.238, "percent_with_a_gap": 100.0}, "partly_crystallised": false, "strongest_bragg_peak_of_the_cations": 0.226, "mean_atom_of_the_channel_faces": {"bonds_to_insulator_anions": 1.875, "bonds_to_insulator_cations": 0.062, "bonds_along_the_face": 0.0, "share_with_under_four_bonds": 0.125}, "largest_force_left_ev_angstrom": 0.09, "quench_ps": 13.8, "structure_from_learned_potential": {"lattice_angstrom": [[10.9, 0.0, 0.0], [0.0, 10.9, 0.0], [0.0, 0.0, 31.801]], "sites_fractional": [["Ga", 0.009, 0.0035, 0.4277], ["Ga", 0.2441, 0.2291, 0.4269], ["Ga", 0.032, 0.5258, 0.4182], ["Ga", 0.2286, 0.729, 0.4267], ["Ga", 0.5285, 0.0251, 0.4351], ["Ga", 0.7258, 0.25, 0.4366], ["Ga", 0.4554, 0.4572, 0.43], ["Ga", 0.7907, 0.7704, 0.433], ["P", 0.1242, 0.3634, 0.3852], ["P", 0.3849, 0.1189, 0.3863], ["P", 0.1255, 0.8727, 0.3841], ["P", 0.3726, 0.618, 0.3879], ["P", 0.6163, 0.3717, 0.3878], ["P", 0.8719, 0.1344, 0.3916], ["P", 0.6338, 0.8746, 0.393], ["P", 0.8758, 0.6268, 0.3845], ["Ga", 0.9927, 0.2459, 0.3431], ["Ga", 0.2541, 0.9991, 0.3431], ["Ga", 0.0007, 0.7513, 0.3409], ["Ga", 0.2501, 0.4984, 0.3423], ["Ga", 0.4993, 0.248, 0.3424], ["Ga", 0.7513, 0.0015, 0.3462], ["Ga", 0.5037, 0.751, 0.3463], ["Ga", 0.745, 0.4967, 0.3437], ["P", 0.125, 0.125, 0.2999], ["P", 0.375, 0.375, 0.2999], ["P", 0.125, 0.625, 0.2999], ["P", 0.375, 0.875, 0.2999], ["P", 0.625, 0.125, 0.2999], ["P", 0.875, 0.375, 0.2999], ["P", 0.625, 0.625, 0.2999], ["P", 0.875, 0.875, 0.2999], ["Ga", 0.0, 0.0, 0.2571], ["Ga", 0.25, 0.25, 0.2571], ["Ga", 0.0, 0.5, 0.2571], ["Ga", 0.25, 0.75, 0.2571], ["Ga", 0.5, 0.0, 0.2571], ["Ga", 0.75, 0.25, 0.2571], ["Ga", 0.5, 0.5, 0.2571], ["Ga", 0.75, 0.75, 0.2571], ["P", 0.125, 0.375, 0.2142], ["P", 0.375, 0.125, 0.2142], ["P", 0.125, 0.875, 0.2142], ["P", 0.375, 0.625, 0.2142], ["P", 0.625, 0.375, 0.2142], ["P", 0.875, 0.125, 0.2142], ["P", 0.625, 0.875, 0.2142], ["P", 0.875, 0.625, 0.2142], ["Ga", 0.0, 0.25, 0.1714], ["Ga", 0.25, 0.0, 0.1714], ["Ga", 0.0, 0.75, 0.1714], ["Ga", 0.25, 0.5, 0.1714], ["Ga", 0.5, 0.25, 0.1714], ["Ga", 0.75, 0.0, 0.1714], ["Ga", 0.5, 0.75, 0.1714], ["Ga", 0.75, 0.5, 0.1714], ["P", 0.125, 0.125, 0.1285], ["P", 0.375, 0.375, 0.1285], ["P", 0.125, 0.625, 0.1285], ["P", 0.375, 0.875, 0.1285], ["P", 0.625, 0.125, 0.1285], ["P", 0.875, 0.375, 0.1285], ["P", 0.625, 0.625, 0.1285], ["P", 0.875, 0.875, 0.1285], ["Ga", 0.0008, 0.0037, 0.0833], ["Ga", 0.2463, 0.2511, 0.0841], ["Ga", 0.001, 0.5013, 0.0861], ["Ga", 0.2596, 0.7419, 0.0849], ["Ga", 0.5036, 0.9975, 0.0846], ["Ga", 0.7476, 0.2525, 0.0824], ["Ga", 0.5013, 0.4987, 0.0829], ["Ga", 0.7527, 0.7512, 0.0874], ["P", 0.13, 0.3885, 0.0416], ["P", 0.3732, 0.1187, 0.0401], ["P", 0.1254, 0.8585, 0.0441], ["P", 0.3907, 0.6293, 0.0355], ["P", 0.6176, 0.372, 0.0361], ["P", 0.883, 0.1438, 0.0366], ["P", 0.6422, 0.8799, 0.0428], ["P", 0.871, 0.6247, 0.0452], ["Ga", 0.979, 0.3083, 0.9948], ["Ga", 0.2565, 0.9728, 0.0043], ["Ga", 0.9897, 0.7433, 0.9994], ["Ga", 0.2731, 0.4896, 0.9944], ["Ga", 0.4758, 0.2531, 0.9927], ["Ga", 0.7853, 0.9872, 0.9987], ["Ga", 0.5529, 0.7381, 0.9966], ["Ga", 0.7437, 0.5152, 0.9981], ["O", 0.1851, 0.3373, 0.6701], ["O", 0.8085, 0.779, 0.8842], ["O", 0.7865, 0.6692, 0.4796], ["Sc", 0.5884, 0.9985, 0.9186], ["Sc", 0.8236, 0.7718, 0.6674], ["O", 0.6185, 0.3825, 0.8785], ["O", 0.8588, 0.818, 0.7896], ["O", 0.0734, 0.6587, 0.8312], ["O", 0.8046, 0.9407, 0.7177], ["O", 0.9875, 0.4219, 0.7138], ["Sc", 0.9958, 0.5076, 0.927], ["Sc", 0.6848, 0.7333, 0.5756], ["O", 0.5081, 0.8012, 0.5832], ["O", 0.2639, 0.1026, 0.6299], ["Sc", 0.345, 0.6702, 0.6064], ["Sc", 0.3649, 0.8119, 0.7212], ["Sc", 0.2335, 0.6174, 0.8817], ["O", 0.6906, 0.3058, 0.7934], ["Sc", 0.2548, 0.0488, 0.7678], ["O", 0.6766, 0.4554, 0.7148], ["O", 0.9977, 0.6939, 0.9441], ["O", 0.656, 0.5613, 0.5568], ["O", 0.7246, 0.327, 0.5823], ["O", 0.2574, 0.7981, 0.4782], ["Sc", 0.5244, 0.9297, 0.5343], ["Sc", 0.4802, 0.9756, 0.8276], ["Sc", 0.5787, 0.4234, 0.5936], ["O", 0.1366, 0.4536, 0.8755], ["O", 0.0544, 0.0986, 0.7188], ["O", 0.5043, 0.3241, 0.5475], ["Sc", 0.9117, 0.884, 0.9202], ["Sc", 0.7138, 0.1287, 0.8091], ["Sc", 0.6799, 0.206, 0.5334], ["O", 0.7495, 0.3428, 0.4852], ["Sc", 0.6875, 0.5184, 0.4976], ["Sc", 0.8712, 0.999, 0.6051], ["O", 0.9265, 0.3143, 0.8404], ["Sc", 0.2066, 0.0029, 0.8943], ["O", 0.0391, 0.1242, 0.6004], ["O", 0.2075, 0.7765, 0.5799], ["O", 0.9187, 0.8907, 0.9848], ["Sc", 0.2457, 0.9766, 0.4924], ["O", 0.5508, 0.7765, 0.7165], ["O", 0.6339, 0.1312, 0.4638], ["Sc", 0.0312, 0.7318, 0.601], ["O", 0.5172, 0.8512, 0.9552], ["O", 0.8686, 0.5314, 0.7953], ["Sc", 0.7043, 0.8346, 0.7561], ["O", 0.7319, 0.9214, 0.6396], ["O", 0.1904, 0.1856, 0.8775], ["O", 0.1279, 0.6093, 0.454], ["O", 0.1182, 0.9192, 0.7838], ["O", 0.2559, 0.6897, 0.748], ["O", 0.4386, 0.4014, 0.7963], ["O", 0.432, 0.4917, 0.716], ["Sc", 0.9537, 0.9691, 0.7636], ["O", 0.3631, 0.889, 0.786], ["O", 0.1505, 0.0966, 0.4518], ["O", 0.823, 0.1453, 0.647], ["Sc", 0.4044, 0.1735, 0.5809], ["Sc", 0.5426, 0.8503, 0.6453], ["O", 0.6173, 0.104, 0.8626], ["Sc", 0.5632, 0.3455, 0.7489], ["O", 0.5723, 0.194, 0.7141], ["Sc", 0.8881, 0.6915, 0.8342], ["O", 0.6735, 0.694, 0.6412], ["O", 0.3987, 0.0061, 0.888], ["O", 0.5236, 0.0228, 0.6599], ["Sc", 0.3508, 0.4367, 0.6622], ["O", 0.6577, 0.6321, 0.9658], ["Sc", 0.0603, 0.4843, 0.6587], ["O", 0.8872, 0.08, 0.8058], ["O", 0.6259, 0.9813, 0.7859], ["O", 0.8918, 0.5314, 0.8766], ["O", 0.0434, 0.9034, 0.6334], ["O", 0.0779, 0.9316, 0.527], ["O", 0.2979, 0.2127, 0.7315], ["O", 0.1351, 0.1812, 0.7954], ["Sc", 0.4089, 0.1476, 0.6833], ["O", 0.9576, 0.6457, 0.6503], ["O", 0.5358, 0.1691, 0.9463], ["Sc", 0.6461, 0.6974, 0.8956], ["Sc", 0.3962, 0.8206, 0.9085], ["Sc", 0.2884, 0.2771, 0.8205], ["Sc", 0.1406, 0.0227, 0.6719], ["Sc", 0.1228, 0.2782, 0.7332], ["O", 0.4359, 0.9675, 0.4783], ["O", 0.3832, 0.1276, 0.8102], ["O", 0.8686, 0.8126, 0.5831], ["O", 0.3256, 0.6036, 0.8257], ["O", 0.6922, 0.8546, 0.5278], ["O", 0.3156, 0.0183, 0.549], ["Sc", 0.481, 0.5047, 0.852], ["Sc", 0.8401, 0.5121, 0.7344], ["O", 0.6489, 0.5952, 0.844], ["O", 0.3356, 0.3487, 0.4566], ["O", 0.8729, 0.4339, 0.9723], ["O", 0.3082, 0.5661, 0.5447], ["O", 0.0109, 0.6778, 0.5383], ["Sc", 0.5171, 0.2432, 0.8884], ["Sc", 0.7653, 0.4261, 0.842], ["O", 0.9083, 0.8844, 0.4554], ["O", 0.4819, 0.5397, 0.6321], ["O", 0.2245, 0.5592, 0.6376], ["O", 0.2006, 0.5328, 0.9439], ["Sc", 0.9013, 0.8166, 0.5174], ["Sc", 0.3622, 0.4079, 0.5198], ["Sc", 0.0168, 0.158, 0.8447], ["O", 0.2498, 0.9331, 0.9504], ["O", 0.0112, 0.38, 0.6102], ["Sc", 0.0338, 0.4651, 0.8241], ["O", 0.057, 0.3145, 0.9442], ["O", 0.558, 0.0886, 0.5592], ["O", 0.3785, 0.7741, 0.6577], ["Sc", 0.3165, 0.5239, 0.7682], ["O", 0.3498, 0.3489, 0.9701], ["O", 0.5577, 0.8468, 0.8736], ["Sc", 0.1619, 0.9739, 0.5808], ["Sc", 0.1845, 0.6827, 0.5212], ["Sc", 0.6959, 0.0704, 0.6821], ["O", 0.2882, 0.9778, 0.7071], ["Sc", 0.5871, 0.6016, 0.6904], ["Sc", 0.8787, 0.2539, 0.6012], ["O", 0.2667, 0.2867, 0.559], ["O", 0.773, 0.6789, 0.7182], ["O", 0.8237, 0.1171, 0.5585], ["O", 0.4282, 0.6358, 0.8994], ["O", 0.0201, 0.9979, 0.8871], ["Sc", 0.2133, 0.7738, 0.8051], ["Sc", 0.1576, 0.2629, 0.6094], ["O", 0.5126, 0.5062, 0.4808], ["O", 0.4376, 0.286, 0.6349], ["Sc", 0.2209, 0.3363, 0.9172], ["O", 0.1747, 0.4123, 0.7814], ["O", 0.3716, 0.3522, 0.8753], ["O", 0.239, 0.8103, 0.8725], ["O", 0.7569, 0.993, 0.9408]]}, "structure_after_r2scan": {"lattice_angstrom": [[10.9, 0.0, 0.0], [0.0, 10.9, 0.0], [0.0, 0.0, 31.801]], "sites_fractional": [["Ga", 0.0053, 0.0057, 0.428], ["Ga", 0.2402, 0.2314, 0.4274], ["Ga", 0.0297, 0.5287, 0.4196], ["Ga", 0.2288, 0.7303, 0.4282], ["Ga", 0.5238, 0.029, 0.4361], ["Ga", 0.7218, 0.2533, 0.4375], ["Ga", 0.4509, 0.4575, 0.4317], ["Ga", 0.7882, 0.7752, 0.4312], ["P", 0.1219, 0.3667, 0.3855], ["P", 0.3822, 0.1217, 0.3865], ["P", 0.1251, 0.8741, 0.385], ["P", 0.371, 0.6185, 0.3886], ["P", 0.6128, 0.3741, 0.3882], ["P", 0.869, 0.137, 0.3919], ["P", 0.6296, 0.8781, 0.393], ["P", 0.8752, 0.6288, 0.3842], ["Ga", 0.9924, 0.2465, 0.3433], ["Ga", 0.2537, 0.9992, 0.3433], ["Ga", 0.002, 0.7522, 0.3411], ["Ga", 0.2498, 0.499, 0.3427], ["Ga", 0.499, 0.2486, 0.3425], ["Ga", 0.7503, 0.0022, 0.3463], ["Ga", 0.5028, 0.7508, 0.3464], ["Ga", 0.7445, 0.4968, 0.3439], ["P", 0.125, 0.125, 0.2999], ["P", 0.375, 0.375, 0.2999], ["P", 0.125, 0.625, 0.2999], ["P", 0.375, 0.875, 0.2999], ["P", 0.625, 0.125, 0.2999], ["P", 0.875, 0.375, 0.2999], ["P", 0.625, 0.625, 0.2999], ["P", 0.875, 0.875, 0.2999], ["Ga", 0.0, 0.0, 0.2571], ["Ga", 0.25, 0.25, 0.2571], ["Ga", 0.0, 0.5, 0.2571], ["Ga", 0.25, 0.75, 0.2571], ["Ga", 0.5, 0.0, 0.2571], ["Ga", 0.75, 0.25, 0.2571], ["Ga", 0.5, 0.5, 0.2571], ["Ga", 0.75, 0.75, 0.2571], ["P", 0.125, 0.375, 0.2142], ["P", 0.375, 0.125, 0.2142], ["P", 0.125, 0.875, 0.2142], ["P", 0.375, 0.625, 0.2142], ["P", 0.625, 0.375, 0.2142], ["P", 0.875, 0.125, 0.2142], ["P", 0.625, 0.875, 0.2142], ["P", 0.875, 0.625, 0.2142], ["Ga", 0.0, 0.25, 0.1714], ["Ga", 0.25, 0.0, 0.1714], ["Ga", 0.0, 0.75, 0.1714], ["Ga", 0.25, 0.5, 0.1714], ["Ga", 0.5, 0.25, 0.1714], ["Ga", 0.75, 0.0, 0.1714], ["Ga", 0.5, 0.75, 0.1714], ["Ga", 0.75, 0.5, 0.1714], ["P", 0.125, 0.125, 0.1285], ["P", 0.375, 0.375, 0.1285], ["P", 0.125, 0.625, 0.1285], ["P", 0.375, 0.875, 0.1285], ["P", 0.625, 0.125, 0.1285], ["P", 0.875, 0.375, 0.1285], ["P", 0.625, 0.625, 0.1285], ["P", 0.875, 0.875, 0.1285], ["Ga", 0.9993, 0.0032, 0.0833], ["Ga", 0.2451, 0.2512, 0.0843], ["Ga", 0.9994, 0.502, 0.0861], ["Ga", 0.2582, 0.7425, 0.085], ["Ga", 0.5019, 0.998, 0.0847], ["Ga", 0.7455, 0.253, 0.0825], ["Ga", 0.4996, 0.4985, 0.083], ["Ga", 0.7516, 0.7518, 0.0875], ["P", 0.1249, 0.3856, 0.0421], ["P", 0.3699, 0.1182, 0.0406], ["P", 0.1219, 0.857, 0.0446], ["P", 0.3852, 0.6266, 0.0362], ["P", 0.6129, 0.3708, 0.0364], ["P", 0.8782, 0.1405, 0.0373], ["P", 0.6382, 0.8783, 0.0433], ["P", 0.8684, 0.6248, 0.0452], ["Ga", 0.9701, 0.3052, 0.9963], ["Ga", 0.2505, 0.9744, 0.0046], ["Ga", 0.9868, 0.7436, 0.9988], ["Ga", 0.2659, 0.4859, 0.9948], ["Ga", 0.4689, 0.2519, 0.9927], ["Ga", 0.78, 0.9836, 0.9991], ["Ga", 0.5431, 0.7387, 0.9975], ["Ga", 0.7362, 0.5169, 0.9991], ["O", 0.1658, 0.3286, 0.6721], ["O", 0.7957, 0.7712, 0.8849], ["O", 0.785, 0.6755, 0.4785], ["Sc", 0.5742, 0.9934, 0.9201], ["Sc", 0.8057, 0.7593, 0.6695], ["O", 0.6031, 0.3781, 0.8798], ["O", 0.8434, 0.8083, 0.7901], ["O", 0.0577, 0.651, 0.8332], ["O", 0.7864, 0.9274, 0.7175], ["O", 0.9698, 0.4138, 0.7154], ["Sc", 0.9822, 0.5021, 0.9278], ["Sc", 0.672, 0.7431, 0.5765], ["O", 0.4901, 0.7991, 0.5853], ["O", 0.2404, 0.0894, 0.6309], ["Sc", 0.3278, 0.6602, 0.608], ["Sc", 0.3502, 0.801, 0.7239], ["Sc", 0.218, 0.612, 0.8834], ["O", 0.6735, 0.298, 0.7944], ["Sc", 0.2373, 0.0388, 0.7693], ["O", 0.6564, 0.4446, 0.7159], ["O", 0.9867, 0.69, 0.9439], ["O", 0.6547, 0.5705, 0.5554], ["O", 0.7137, 0.3274, 0.5823], ["O", 0.2611, 0.7984, 0.4795], ["Sc", 0.5034, 0.9298, 0.5358], ["Sc", 0.4655, 0.9671, 0.8289], ["Sc", 0.578, 0.4395, 0.5908], ["O", 0.1189, 0.4489, 0.8777], ["O", 0.039, 0.0878, 0.72], ["O", 0.4908, 0.3296, 0.5505], ["Sc", 0.8991, 0.8773, 0.9204], ["Sc", 0.6966, 0.1192, 0.8088], ["Sc", 0.6654, 0.2061, 0.5337], ["O", 0.7423, 0.3478, 0.4857], ["Sc", 0.6842, 0.5242, 0.4963], ["Sc", 0.8555, 0.992, 0.6047], ["O", 0.9119, 0.3072, 0.8416], ["Sc", 0.193, 0.9971, 0.8942], ["O", 0.0206, 0.1179, 0.5981], ["O", 0.1924, 0.7729, 0.5826], ["O", 0.9157, 0.8913, 0.9851], ["Sc", 0.2383, 0.9776, 0.4924], ["O", 0.5347, 0.7624, 0.7198], ["O", 0.6289, 0.1354, 0.4643], ["Sc", 0.0148, 0.7261, 0.6009], ["O", 0.4929, 0.8554, 0.9593], ["O", 0.8535, 0.5227, 0.7969], ["Sc", 0.6875, 0.8225, 0.7572], ["O", 0.7152, 0.906, 0.6381], ["O", 0.1752, 0.181, 0.8777], ["O", 0.1248, 0.6138, 0.4551], ["O", 0.101, 0.9096, 0.785], ["O", 0.2385, 0.6799, 0.75], ["O", 0.4223, 0.3931, 0.7974], ["O", 0.4129, 0.4808, 0.7167], ["Sc", 0.9358, 0.9581, 0.7643], ["O", 0.3462, 0.8792, 0.7883], ["O", 0.1454, 0.0999, 0.4521], ["O", 0.805, 0.1339, 0.6468], ["Sc", 0.3917, 0.1739, 0.5828], ["Sc", 0.525, 0.8373, 0.6469], ["O", 0.6024, 0.0966, 0.863], ["Sc", 0.5444, 0.3335, 0.7499], ["O", 0.5581, 0.1789, 0.7163], ["Sc", 0.8733, 0.683, 0.8351], ["O", 0.6549, 0.6809, 0.6426], ["O", 0.3849, 0.9994, 0.8891], ["O", 0.5073, 0.0093, 0.6616], ["Sc", 0.3336, 0.4238, 0.6629], ["O", 0.648, 0.6332, 0.9665], ["Sc", 0.0429, 0.4768, 0.6602], ["O", 0.8705, 0.073, 0.8056], ["O", 0.6106, 0.9688, 0.7873], ["O", 0.8739, 0.5242, 0.8783], ["O", 0.0249, 0.8974, 0.6333], ["O", 0.0752, 0.9213, 0.5251], ["O", 0.2817, 0.2026, 0.7333], ["O", 0.1194, 0.1706, 0.7964], ["Sc", 0.392, 0.1328, 0.6859], ["O", 0.941, 0.6398, 0.6504], ["O", 0.5259, 0.166, 0.9466], ["Sc", 0.6344, 0.6883, 0.896], ["Sc", 0.3826, 0.815, 0.91], ["Sc", 0.2723, 0.2675, 0.8216], ["Sc", 0.125, 0.0086, 0.6734], ["Sc", 0.1053, 0.268, 0.734], ["O", 0.4266, 0.9774, 0.4786], ["O", 0.3675, 0.1179, 0.8115], ["O", 0.857, 0.8104, 0.5797], ["O", 0.3078, 0.5939, 0.8272], ["O", 0.6686, 0.8555, 0.528], ["O", 0.3046, 0.0146, 0.5503], ["Sc", 0.4645, 0.4983, 0.853], ["Sc", 0.8203, 0.4992, 0.7364], ["O", 0.6332, 0.5883, 0.8441], ["O", 0.3309, 0.3488, 0.4581], ["O", 0.8643, 0.431, 0.9744], ["O", 0.2979, 0.5678, 0.5459], ["O", 0.0023, 0.6723, 0.538], ["Sc", 0.5036, 0.2369, 0.8885], ["Sc", 0.7501, 0.4178, 0.843], ["O", 0.9035, 0.8875, 0.4547], ["O", 0.4644, 0.5264, 0.6323], ["O", 0.207, 0.5486, 0.6383], ["O", 0.1906, 0.5289, 0.9451], ["Sc", 0.8933, 0.8075, 0.5154], ["Sc", 0.348, 0.4072, 0.522], ["Sc", 0.0003, 0.1492, 0.8454], ["O", 0.2314, 0.9362, 0.9511], ["O", 0.9949, 0.3708, 0.6124], ["Sc", 0.0182, 0.457, 0.8254], ["O", 0.0461, 0.3077, 0.9457], ["O", 0.5425, 0.0912, 0.5597], ["O", 0.3648, 0.7566, 0.661], ["Sc", 0.2993, 0.5134, 0.7695], ["O", 0.3407, 0.3453, 0.9708], ["O", 0.5449, 0.8406, 0.8769], ["Sc", 0.1492, 0.9681, 0.5808], ["Sc", 0.1764, 0.6889, 0.5222], ["Sc", 0.6793, 0.0574, 0.6822], ["O", 0.2732, 0.9665, 0.7088], ["Sc", 0.5661, 0.5897, 0.6916], ["Sc", 0.8631, 0.2458, 0.6015], ["O", 0.2535, 0.286, 0.5613], ["O", 0.7573, 0.6665, 0.7201], ["O", 0.805, 0.1123, 0.5586], ["O", 0.4149, 0.6303, 0.9003], ["O", 0.0056, 0.9915, 0.8868], ["Sc", 0.1963, 0.7646, 0.8068], ["Sc", 0.1404, 0.2538, 0.611], ["O", 0.5084, 0.5088, 0.482], ["O", 0.4102, 0.2667, 0.6395], ["Sc", 0.208, 0.3313, 0.918], ["O", 0.1578, 0.4015, 0.783], ["O", 0.3568, 0.3456, 0.876], ["O", 0.2246, 0.8038, 0.8742], ["O", 0.7435, 0.9823, 0.9419]]}, "definitions": "The barrier for holes is the channel's valence edge less the insulator's, and that for electrons is the insulator's conduction edge less the channel's. By our own rule, the glass's valence edge passes over one filled level for every 20 anions, which in oxides usually puts it 0.2 to 0.7 eV under the highest, and with nitrogen can put it further. Its conduction edge passes over up to as many empty levels that are spread over fewer than ten atoms.", "run_times": ["r²SCAN and HSE06 on the channel's crystal in our DFT code (8 atoms): 15 s on 16 vCPUs (AMD EPYC).", "melt, quench and vibrations of the glass with PET-MAD, 6 runs (105 atoms): 959 to 2,937 s each on 4 vCPUs (AMD EPYC, Intel Xeon).", "r²SCAN relaxation of the glass in our DFT code, 6 runs (105 atoms): 75 to 466 s each on 16 vCPUs (AMD EPYC, Intel Xeon).", "levels of the glass in our DFT code, once with HSE06 and twice with dielectric-dependent PBE0, 6 runs (105 atoms): 253 to 497 s each on 16 vCPUs (AMD EPYC).", "melt and quench of the insulator on the channel with PET-MAD, 10 runs (225 atoms): 481 to 1,650 s each on 16 vCPUs (AMD EPYC, Intel Xeon).", "r²SCAN relaxation of the stack in our DFT code, 10 runs (225 atoms): 153 to 528 s each on 16 vCPUs (Intel Xeon)."]}